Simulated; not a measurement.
{"formula": "Sc6Co2Ge", "space_group": "Immm", "property": "electric field gradients and quadrupole couplings", "method": {"name": "r²SCAN", "program": "dft", "known_error": "In our tests on 74 crystals, 83 quadrupole couplings of various elements lay typically 10% from the measured ones, and within 25% four times in five, though small ones can be far off."}, "notes": ["The gradients are for atoms at rest. Vzz is the tensor's principal value of largest size. A coupling is the size of eQVzz/h, for the isotope's tabulated quadrupole moment Q (Stone, IAEA, INDC(NDS)-0833, 2021). A site's number counts its element's sites in the structure's order.", "The remaining notes are on the crystal's structure and ground state.", "r²SCAN puts the magnetic metals Cr, Fe and Co too low in energy beside many of their compounds, so one that has been made can seem unstable, most of all where that element is among its competing phases."], "caution": "Some of these results are doubtful; see the notes after them.", "values": {"sites": {"Sc1": {"Vzz_1e21_V_per_m2": 1.96, "asymmetry": 0.97, "Vzz_axis": "along a", "isotope": "45Sc", "quadrupole_coupling_size_MHz": 10.4, "highest_NQR_line_MHz": 2.01}, "Sc2": {"Vzz_1e21_V_per_m2": 0.56, "asymmetry": 0.51, "Vzz_axis": "towards a neighbouring Co", "isotope": "45Sc", "quadrupole_coupling_size_MHz": 2.95, "highest_NQR_line_MHz": 0.616}, "Sc3": {"Vzz_1e21_V_per_m2": -5.19, "asymmetry": 0.34, "Vzz_axis": "towards a neighbouring Co", "isotope": "45Sc", "quadrupole_coupling_size_MHz": 27.6, "highest_NQR_line_MHz": 5.85}, "Co1": {"Vzz_1e21_V_per_m2": 8.19, "asymmetry": 0.82, "isotope": "59Co", "quadrupole_coupling_size_MHz": 83.2, "highest_NQR_line_MHz": 16.6}, "Co2": {"Vzz_1e21_V_per_m2": 5.63, "asymmetry": 0.94, "isotope": "59Co", "quadrupole_coupling_size_MHz": 57.2, "highest_NQR_line_MHz": 11.1}, "Ge1": {"Vzz_1e21_V_per_m2": -4.56, "asymmetry": 0.27, "isotope": "73Ge", "quadrupole_coupling_size_MHz": 21.6, "highest_NQR_line_MHz": 3.58}, "Ge2": {"Vzz_1e21_V_per_m2": 3.45, "asymmetry": 0.01, "isotope": "73Ge", "quadrupole_coupling_size_MHz": 16.4, "highest_NQR_line_MHz": 2.73}}}, "structure": {"cell": {"a": 8.72, "b": 8.768, "c": 9.046}, "sites": [["Sc", "8l", 0, 0.2971, 0.2381], ["Sc", "8m", 0.1921, 0, 0.1738], ["Sc", "8n", 0.2776, 0.3178, 0], ["Co", "4g", 0, 0.1581, 0], ["Co", "4i", 0, 0, 0.38], ["Ge", "2b", 0, 0.5, 0.5], ["Ge", "2d", 0.5, 0, 0.5]], "relaxed_in": "r²SCAN", "starting_structure": "a calculated one from the Alexandria database"}, "ground_state": {"method": "r²SCAN", "program": "dft", "energy_above_hull_meV_per_atom": 42, "magnetic_order": "none"}, "notes_on_the_results": {"notes": ["At Co1, Co2, Ge1 and Ge2, a coarser mesh of k-points may change the gradient by up to a quarter, or by 0.04 × 10²¹ V/m² where it is small.", "Where the asymmetry is near 1, Vzz's sign and axis say little."]}, "run_times": {"this_property": ["r²SCAN single point with electric field gradients, 2 runs (18 atoms): 31 s (256 k-points) and 48 s (576 k-points) on 16 vCPUs (Intel Xeon)."]}}